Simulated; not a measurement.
{"material": "amorphous SiO₂/largely crystalline HfO₂ with an oxide layer of 75% Po and 25% In", "family": "dipole layers between amorphous silica and largely crystalline hafnia", "design": {"dopant": "Po", "codopant": "In", "share": 25}, "added_cations_1e14_per_cm2": {"In": 1.81, "Po": 5.44}, "method": "Learned potentials made this structure. NEP89 quenched the two films, and PET-MAD relaxed them, and then, with every mass set to 25 u, melted the middle of the stack at 5000 K, held it at 3200 K for 4.5 ps, cooled it to 1400 K in 9 ps and then to 100 K, and relaxed it. r²SCAN at 500 eV (PAW, Γ point, dipole correction) then relaxed it for up to 12 steps, towards 0.12 eV/Å. Atoms tagged 0 stayed where the potentials put them, and those tagged 2 moved as one body. The undoped stacks' and crystalline oxides' values were calculated beforehand in the DFT code, with the same PAW files. A threshold shift is the vacuum step of a blank, which is the same stack with a layer of HfO₂, less this stack's.", "check_against_measurements": "This method missed its check: for six elements, differences between mean shifts were 0.32 V off, where 0.25 was allowed and predicting no change gives 0.44. That supports a large change's direction, and not its size. The other quantities are unchecked. No measured shift was compared for In. No measured shift was compared for Po.", "limits": "There is no silicon channel, gate metal or fixed charge, and the layer was put at the interface by hand. The potentials have no explicit long-range electrostatics. PET-MAD's energies favour large dipoles more than r²SCAN's do, so it probably exaggerates differences between layers. The slab's free faces can set its gap. The melt's height is fixed by an assumed volume for each oxide, which the added thickness mostly repeats.", "note": "This is one small glass. Its step scatters from glass to glass by 0.6 to 1.2 V, depending on the layer, so only the mean of many is a prediction. A state's shares are as the DFT code divides it among the atoms, and another division would give other shares.", "zero_of_the_shifts": "The blank only adds HfO₂ to HfO₂, which should shift nothing, yet its vacuum step lies 0.26 ± 0.05 V from that of the stack with no layer, for an unknown cause. So the zero of these shifts is unsure by about that much, and those from the blank were mostly more negative than the measured ones.", "threshold_shift_of_all_cells_V": {"mean": -0.716, "standard_error": 0.068, "cells": 125, "mean_from_the_stack_with_no_layer": -0.455}, "r2SCAN": {"vacuum_step_hafnia_less_silica_eV": -1.69, "slab_gap_eV": 3.127, "highest_filled_state_shares": {"Si": 0.02, "O": 0.92, "Hf": 0.01, "Po": 0.05, "In": 0.01}, "lowest_empty_state_shares": {"Si": 0.01, "O": 0.5, "Hf": 0.07, "Po": 0.39, "In": 0.03}, "threshold_shift_V": -0.223, "largest_force_left_eV_per_angstrom": 0.65, "dopants": {"In": {"effective_coordination_number": 4.71, "oxygen_bond_angstrom": 2.118, "share_of_its_oxygens_on_Si": 0.4, "share_of_its_oxygens_on_Hf": 0.5}, "Po": {"effective_coordination_number": 4.18, "oxygen_bond_angstrom": 2.135, "share_of_its_oxygens_on_Si": 0.29, "share_of_its_oxygens_on_Hf": 0.62}}, "Si_O_Si_bridges": 43, "oxygens_on_one_Si": 10, "O_O_bonds": 0}, "structure_from_the_learned_potentials": {"cell_angstrom": [10.5, 10.5, 30.0], "elements": "Si Si O O O O Si Si O Si Si Si O O Si O O O O O Si Si Si O Si Si O O Si Si O Si O O O O O Si Si O O O O O O O O O O O Si O Si O O O Si O O O Si O O O O O O O O Si Si O O O O O O O O Hf Hf O Hf Hf O O Hf O O Hf Hf O O O Hf O O O O O O O Hf O O Hf Hf Hf Hf O O Hf Hf O O O Hf Hf O O O O O O Hf O O Hf Hf O O O O Hf O O Hf O O O Hf O Hf O Po O O O Po Po Po O O O O Po O O O O In In O Po O O O", "tags": "01010001011101111101010101100000111011110001101110110101101000011001101012222211222222211221121212121111111222211221222111212212121221111122111111111111111111111111111", "positions_angstrom": [[0.085, 1.847, 6.522], [0.984, 8.026, 9.567], [5.733, 1.923, 9.185], [1.273, 2.859, 11.857], [9.48, 2.924, 5.891], [9.494, 8.159, 6.462], [8.336, 3.964, 6.518], [1.467, 7.268, 12.418], [6.788, 7.422, 6.233], [2.882, 2.578, 11.658], [6.216, 1.252, 10.574], [4.099, 10.446, 12.294], [6.843, 3.628, 5.944], [5.475, 6.809, 12.22], [4.178, 7.457, 11.518], [0.314, 0.831, 18.739], [7.055, 8.732, 12.935], [0.214, 6.261, 12.644], [8.656, 5.58, 6.414], [10.061, 4.24, 15.333], [0.212, 9.227, 6.814], [10.205, 2.495, 11.655], [4.4, 2.756, 8.79], [9.907, 0.9, 11.344], [8.275, 7.118, 6.894], [8.828, 7.568, 9.912], [1.184, 8.368, 11.164], [4.267, 8.167, 5.451], [3.259, 9.254, 6.201], [3.869, 7.798, 8.57], [1.657, 8.867, 6.09], [5.261, 3.991, 6.204], [7.404, 0.8, 13.489], [7.918, 7.023, 11.111], [2.569, 3.652, 14.621], [4.216, 2.88, 5.579], [5.018, 10.44, 13.665], [6.595, 9.953, 13.861], [9.879, 2.742, 15.873], [3.426, 2.915, 10.128], [1.594, 2.156, 5.973], [10.28, 0.24, 6.326], [2.362, 7.375, 8.997], [4.648, 7.771, 9.981], [1.709, 7.886, 13.898], [8.092, 7.309, 8.515], [8.534, 1.312, 9.233], [4.872, 0.501, 11.022], [6.814, 2.424, 11.529], [3.715, 9.208, 7.772], [7.544, 2.363, 12.995], [9.163, 9.147, 10.148], [5.203, 6.975, 6.13], [0.463, 8.102, 18.735], [8.313, 3.641, 8.099], [3.026, 6.644, 16.754], [8.788, 0.184, 10.38], [0.012, 2.103, 8.124], [10.292, 6.91, 9.637], [4.516, 6.73, 7.57], [3.172, 1.799, 6.25], [5.078, 5.465, 5.505], [3.427, 1.845, 7.861], [9.114, 2.855, 12.83], [9.77, 3.402, 10.365], [3.462, 0.288, 5.694], [4.916, 3.97, 7.817], [3.991, 3.418, 12.508], [7.232, 0.012, 10.783], [9.313, 2.744, 8.992], [7.043, 7.155, 12.48], [0.502, 9.185, 8.432], [5.956, 8.395, 18.482], [4.333, 4.398, 22.736], [1.856, 2.642, 24.494], [4.665, 6.147, 24.548], [9.915, 2.64, 24.548], [1.856, 6.145, 24.495], [8.776, 6.809, 16.13], [7.415, 8.03, 16.869], [3.222, 9.644, 23.021], [7.105, 9.646, 24.492], [5.81, 7.893, 24.122], [0.558, 4.39, 24.124], [4.332, 0.895, 22.737], [1.805, 7.895, 22.535], [0.558, 7.891, 24.122], [3.794, 9.78, 17.109], [3.294, 4.61, 18.831], [0.561, 0.891, 24.124], [8.473, 9.643, 23.021], [8.546, 4.553, 19.065], [8.04, 6.2, 21.012], [9.585, 0.892, 22.736], [4.322, 2.655, 19.045], [7.055, 7.891, 22.535], [3.021, 9.656, 20.856], [1.856, 9.643, 24.494], [5.785, 4.248, 18.321], [7.107, 6.146, 24.495], [1.403, 9.483, 16.028], [8.748, 9.548, 17.285], [6.961, 4.554, 20.367], [0.44, 6.084, 20.254], [8.927, 2.744, 17.243], [1.777, 7.876, 20.401], [1.799, 4.408, 20.37], [3.221, 6.147, 23.021], [5.808, 0.894, 24.123], [4.664, 9.644, 24.548], [7.103, 2.643, 24.493], [4.364, 9.684, 19.114], [9.61, 9.631, 19.167], [9.916, 6.141, 24.546], [1.805, 4.394, 22.538], [9.098, 1.487, 15.205], [8.472, 2.641, 23.022], [8.472, 6.142, 23.021], [4.662, 2.647, 24.549], [8.267, 0.988, 19.003], [3.081, 2.722, 20.763], [0.896, 2.288, 16.291], [9.583, 4.39, 22.737], [8.261, 2.687, 20.88], [3.222, 2.646, 23.021], [7.055, 0.893, 22.537], [0.521, 9.637, 20.693], [5.807, 4.395, 24.124], [9.597, 2.688, 19.296], [7.052, 4.395, 22.538], [0.646, 4.015, 18.604], [1.805, 0.896, 22.536], [9.583, 7.893, 22.734], [6.915, 7.883, 20.38], [8.287, 9.558, 20.757], [2.813, 6.118, 20.981], [6.801, 0.956, 20.435], [5.684, 6.2, 20.07], [4.334, 7.896, 22.734], [9.915, 9.641, 24.548], [1.596, 0.852, 20.477], [5.986, 6.464, 16.905], [4.493, 6.299, 18.353], [5.757, 9.659, 20.683], [3.019, 8.373, 15.558], [6.687, 3.34, 13.953], [4.839, 4.57, 15.48], [6.806, 9.48, 15.42], [7.683, 0.962, 16.731], [4.513, 2.822, 14.423], [9.956, 6.165, 18.432], [8.364, 7.563, 18.818], [7.631, 6.206, 13.613], [5.769, 2.802, 20.507], [6.128, 2.394, 16.382], [2.118, 4.086, 16.536], [3.387, 7.83, 19.125], [2.993, 0.9, 19.003], [2.904, 1.044, 12.356], [0.529, 2.623, 20.714], [2.025, 0.618, 17.107], [9.538, 6.004, 14.287], [2.867, 6.558, 11.839], [6.674, 4.447, 16.392], [3.354, 2.526, 17.068], [3.748, 8.905, 12.135], [5.524, 0.945, 18.809]]}, "structure_after_r2SCAN": {"cell_angstrom": [10.5, 10.5, 30.0], "elements": "Si Si O O O O Si Si O Si Si Si O O Si O O O O O Si Si Si O Si Si O O Si Si O Si O O O O O Si Si O O O O O O O O O O O Si O Si O O O Si O O O Si O O O O O O O O Si Si O O O O O O O O Hf Hf O Hf Hf O O Hf O O Hf Hf O O O Hf O O O O O O O Hf O O Hf Hf Hf Hf O O Hf Hf O O O Hf Hf O O O O O O Hf O O Hf Hf O O O O Hf O O Hf O O O Hf O Hf O Po O O O Po Po Po O O O O Po O O O O In In O Po O O O", "tags": "01010001011101111101010101100000111011110001101110110101101000011001101012222211222222211221121212121111111222211221222111212212121221111122111111111111111111111111111", "positions_angstrom": [[0.085, 1.847, 6.522], [1.042, 8.136, 9.587], [5.733, 1.923, 9.185], [1.326, 3.072, 11.845], [9.48, 2.924, 5.891], [9.494, 8.159, 6.462], [8.336, 3.964, 6.518], [1.736, 8.045, 12.498], [6.788, 7.422, 6.233], [2.947, 2.842, 11.669], [6.416, 1.614, 10.598], [4.27, 10.924, 12.408], [6.843, 3.628, 5.944], [5.624, 7.368, 12.382], [4.381, 7.899, 11.51], [0.622, 1.856, 18.756], [7.309, 9.232, 13.144], [0.477, 7.141, 12.964], [8.656, 5.58, 6.414], [10.281, 5.047, 15.286], [0.212, 9.227, 6.814], [10.273, 2.698, 11.637], [4.4, 2.756, 8.79], [9.869, 1.092, 11.414], [8.275, 7.118, 6.894], [8.821, 7.724, 9.914], [1.352, 8.805, 11.053], [4.267, 8.167, 5.451], [3.259, 9.254, 6.201], [3.869, 7.798, 8.57], [1.657, 8.867, 6.09], [5.261, 3.991, 6.204], [7.358, 1.438, 13.49], [7.988, 7.341, 11.248], [2.868, 4.703, 14.556], [4.216, 2.88, 5.579], [5.087, 10.683, 13.834], [6.735, 10.517, 13.951], [10.132, 3.562, 15.866], [3.436, 3.019, 10.1], [1.594, 2.156, 5.973], [10.28, 0.24, 6.326], [2.362, 7.375, 8.997], [4.742, 7.81, 9.927], [2.204, 8.988, 13.76], [8.092, 7.309, 8.515], [8.478, 1.374, 9.266], [5.162, 1.459, 11.583], [7.256, 2.848, 11.225], [3.715, 9.208, 7.772], [7.651, 2.915, 12.812], [9.105, 9.32, 10.082], [5.203, 6.975, 6.13], [0.792, 9.131, 18.794], [8.313, 3.641, 8.099], [3.181, 7.47, 16.846], [8.766, 0.318, 10.466], [0.012, 2.103, 8.124], [10.314, 7.079, 9.828], [4.516, 6.73, 7.57], [3.172, 1.799, 6.25], [5.078, 5.465, 5.505], [3.427, 1.845, 7.861], [9.258, 3.246, 12.801], [9.867, 3.49, 10.278], [3.462, 0.288, 5.694], [4.916, 3.97, 7.817], [3.947, 3.876, 12.439], [7.209, 0.229, 10.93], [9.313, 2.744, 8.992], [7.192, 7.658, 12.637], [0.502, 9.185, 8.432], [6.365, 9.579, 18.528], [4.637, 5.463, 22.765], [2.161, 3.708, 24.523], [4.97, 7.212, 24.577], [10.219, 3.705, 24.578], [2.161, 7.21, 24.524], [9.008, 7.666, 16.289], [7.684, 9.005, 16.998], [3.527, 10.709, 23.05], [7.41, 10.711, 24.522], [6.115, 8.958, 24.152], [0.863, 5.455, 24.152], [4.637, 1.96, 22.766], [2.109, 8.96, 22.564], [0.862, 8.956, 24.151], [4.078, 10.801, 17.09], [3.527, 5.571, 18.91], [0.865, 1.956, 24.153], [8.778, 10.708, 23.05], [8.774, 5.58, 19.046], [8.335, 7.245, 21.034], [9.889, 1.957, 22.765], [4.576, 3.679, 19.065], [7.36, 8.956, 22.564], [3.318, 10.704, 20.859], [2.161, 10.708, 24.523], [5.967, 5.228, 18.234], [7.411, 7.211, 24.524], [1.653, 10.353, 16.141], [9.035, 10.561, 17.323], [7.254, 5.605, 20.421], [0.718, 7.122, 20.353], [9.234, 3.657, 17.264], [2.097, 8.934, 20.431], [2.058, 5.443, 20.424], [3.526, 7.212, 23.05], [6.112, 1.959, 24.152], [4.969, 10.709, 24.577], [7.407, 3.708, 24.522], [4.683, 10.736, 19.125], [9.919, 10.651, 19.211], [10.22, 7.206, 24.575], [2.11, 5.459, 22.567], [9.305, 2.298, 15.27], [8.776, 3.706, 23.051], [8.777, 7.207, 23.05], [4.967, 3.712, 24.578], [8.557, 2.001, 19.052], [3.347, 3.737, 20.807], [1.189, 3.171, 16.228], [9.887, 5.455, 22.766], [8.538, 3.75, 20.9], [3.527, 3.711, 23.05], [7.359, 1.958, 22.566], [0.806, 10.7, 20.749], [6.112, 5.46, 24.153], [9.872, 3.723, 19.31], [7.357, 5.46, 22.567], [0.873, 5.09, 18.664], [2.11, 1.961, 22.565], [9.888, 8.958, 22.763], [7.216, 8.95, 20.428], [8.579, 10.596, 20.796], [3.132, 7.172, 20.977], [7.086, 2.02, 20.468], [6.005, 7.241, 20.024], [4.638, 8.961, 22.763], [10.219, 10.706, 24.577], [1.896, 1.903, 20.509], [6.157, 7.499, 16.967], [4.664, 7.212, 18.416], [6.027, 10.74, 20.731], [3.26, 9.284, 15.672], [6.718, 4.011, 13.538], [5.165, 5.537, 15.255], [7.05, 10.298, 15.532], [7.912, 1.91, 16.81], [4.751, 3.71, 14.329], [10.242, 7.159, 18.539], [8.687, 8.606, 18.908], [7.75, 6.75, 13.843], [6.038, 3.867, 20.509], [6.523, 3.425, 16.21], [2.366, 5.036, 16.459], [3.72, 8.878, 19.115], [3.287, 1.935, 19.01], [2.958, 1.36, 12.466], [0.791, 3.649, 20.744], [2.292, 1.577, 17.135], [9.694, 6.872, 14.461], [3.045, 7.146, 12.017], [6.872, 5.482, 16.365], [3.647, 3.576, 17.055], [4.119, 9.496, 11.732], [5.835, 2.01, 18.802]]}, "run_times": ["melt and quench of 2 cells with the learned potential PET-MAD, 64 runs (167 atoms): 2,156 to 4,934 s each on 4 vCPUs (AMD EPYC, Intel Xeon).", "r²SCAN relaxation, 125 runs (167 atoms): 555 to 2,486 s each on 16 vCPUs (AMD EPYC, Intel Xeon).", "HSE06 single point, 4 runs (167 atoms): 668 to 1,699 s each on 16 vCPUs (AMD EPYC, Intel Xeon)."]}